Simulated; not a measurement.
{"material": "amorphous SiO₂/largely crystalline HfO₂ with an oxide layer of 75% Th and 25% Al", "family": "dipole layers between amorphous silica and largely crystalline hafnia", "design": {"dopant": "Th", "codopant": "Al", "share": 25}, "added_cations_1e14_per_cm2": {"Al": 1.81, "Th": 5.44}, "method": "Learned potentials made this structure. NEP89 quenched the two films, and PET-MAD relaxed them, and then, with every mass set to 25 u, melted the middle of the stack at 5000 K, held it at 3200 K for 4.5 ps, cooled it to 1400 K in 9 ps and then to 100 K, and relaxed it. r²SCAN at 500 eV (PAW, Γ point, dipole correction) then relaxed it for up to 12 steps, towards 0.12 eV/Å. Atoms tagged 0 stayed where the potentials put them, and those tagged 2 moved as one body. The undoped stacks' and crystalline oxides' values were calculated beforehand in the DFT code, with the same PAW files. A threshold shift is the vacuum step of a blank, which is the same stack with a layer of HfO₂, less this stack's.", "check_against_measurements": "This method missed its check: for six elements, differences between mean shifts were 0.32 V off, where 0.25 was allowed and predicting no change gives 0.44. That supports a large change's direction, and not its size. The other quantities are unchecked. Measured with Al alone, in other stacks: +40 mV for each 10¹⁴/cm² (Suarez-Segovia et al., IEEE Electron Device Letters), and +0.12 V for 0.56 nm of its oxide (Zheng et al., IEEE Transactions on Electron Devices, 2022). No measured shift was compared for Th.", "limits": "There is no silicon channel, gate metal or fixed charge, and the layer was put at the interface by hand. The potentials have no explicit long-range electrostatics. PET-MAD's energies favour large dipoles more than r²SCAN's do, so it probably exaggerates differences between layers. The slab's free faces can set its gap. The melt's height is fixed by an assumed volume for each oxide, which the added thickness mostly repeats.", "note": "This is one small glass. Its step scatters from glass to glass by 0.6 to 1.2 V, depending on the layer, so only the mean of many is a prediction. A state's shares are as the DFT code divides it among the atoms, and another division would give other shares.", "zero_of_the_shifts": "The blank only adds HfO₂ to HfO₂, which should shift nothing, yet its vacuum step lies 0.26 ± 0.05 V from that of the stack with no layer, for an unknown cause. So the zero of these shifts is unsure by about that much, and those from the blank were mostly more negative than the measured ones. This layer's mean shift is negative from the blank and positive from the stack with no layer, so the calculation doesn't show which way it moves a threshold.", "threshold_shift_of_all_cells_V": {"mean": -0.252, "standard_error": 0.064, "cells": 127, "mean_from_the_stack_with_no_layer": 0.019}, "r2SCAN": {"vacuum_step_hafnia_less_silica_eV": -0.601, "slab_gap_eV": 4.347, "highest_filled_state_shares": {"Si": 0.0, "O": 0.95, "Hf": 0.05, "Th": 0.0, "Al": 0.0}, "lowest_empty_state_shares": {"Si": 0.32, "O": 0.58, "Hf": 0.01, "Th": 0.08, "Al": 0.02}, "threshold_shift_V": -0.02, "largest_force_left_eV_per_angstrom": 0.452, "dopants": {"Al": {"effective_coordination_number": 3.62, "oxygen_bond_angstrom": 1.75, "share_of_its_oxygens_on_Si": 0.88, "share_of_its_oxygens_on_Hf": 0.0}, "Th": {"effective_coordination_number": 5.6, "oxygen_bond_angstrom": 2.324, "share_of_its_oxygens_on_Si": 0.5, "share_of_its_oxygens_on_Hf": 0.42}}, "Si_O_Si_bridges": 40, "oxygens_on_one_Si": 15, "O_O_bonds": 0}, "structure_from_the_learned_potentials": {"cell_angstrom": [10.5, 10.5, 30.0], "elements": "Si O O Si Si O O O O Si O O O Si O Si O Si O O O O Si O Si Si Si Si O O Si O O O Si Si Si Si O O O O Si O O O Si O O O O O O O O Si O O O O O O O O O Si O Si O Si O Si O O O Hf O O Hf O Hf Hf Hf O O Hf Hf O Hf O O O Hf O Hf O O O O O Hf Hf O O Hf O Hf O O O O O O Hf Hf O O Hf O O O O O Hf O Hf O O O Hf O Hf O O O Hf Hf O O Hf O O O O Th O O O O O O Al O O Th O O O Th Th Th O O Al O Th O", "tags": "01111010111010101101110001110011001101001000010100111111110111100010000121221121212121122221121111212221221111211112212212112222221221121211212111111111111111111111111", "positions_angstrom": [[6.169, 8.598, 8.708], [8.415, 9.802, 12.37], [9.657, 3.026, 10.123], [9.571, 9.977, 11.219], [9.23, 3.058, 15.723], [3.147, 6.063, 6.949], [3.254, 5.383, 10.792], [7.966, 6.501, 6.205], [5.544, 8.081, 10.121], [7.457, 9.065, 13.471], [1.104, 4.726, 14.331], [3.481, 0.656, 8.368], [8.051, 2.794, 14.612], [1.668, 5.991, 7.639], [6.432, 8.128, 12.596], [1.436, 3.488, 6.34], [1.763, 7.614, 12.85], [3.342, 1.675, 15.582], [7.749, 8.847, 8.899], [2.643, 2.526, 14.328], [5.187, 1.345, 10.342], [0.45, 10.234, 11.996], [9.06, 3.06, 6.685], [9.16, 4.525, 7.33], [2.323, 1.757, 8.556], [10.129, 3.74, 11.503], [7.444, 3.562, 13.254], [2.009, 4.861, 9.949], [2.502, 4.258, 5.326], [5.231, 5.897, 5.549], [8.711, 7.765, 9.635], [8.778, 4.11, 12.392], [0.892, 1.212, 9.078], [1.892, 6.64, 9.119], [6.369, 7.235, 11.253], [1.174, 3.174, 13.999], [6.396, 6.218, 6.693], [3.067, 7.218, 13.686], [6.425, 4.864, 7.63], [9.197, 1.808, 7.719], [0.101, 2.424, 15.038], [5.918, 7.503, 7.548], [6.14, 3.351, 7.053], [2.119, 2.193, 7.004], [5.834, 2.175, 8.122], [2.507, 3.228, 9.496], [3.899, 4.96, 5.976], [3.867, 0.143, 15.228], [10.445, 3.09, 5.745], [4.702, 3.563, 6.304], [5.725, 5.78, 11.458], [4.494, 0.911, 12.691], [0.647, 4.866, 10.854], [0.598, 2.869, 12.498], [6.36, 4.55, 13.927], [5.232, 2.019, 11.818], [6.745, 2.401, 12.327], [9.138, 0.575, 10.121], [7.493, 2.953, 6.17], [4.449, 3.45, 11.975], [7.859, 6.928, 10.728], [9.837, 8.567, 10.442], [3.842, 5.824, 13.247], [9.209, 6.753, 8.536], [0.376, 6.528, 6.718], [5.028, 0.92, 8.787], [8.18, 8.277, 14.64], [9.854, 1.72, 9.201], [5.696, 10.062, 8.287], [9.309, 6.097, 7.088], [1.32, 4.409, 7.699], [4.366, 5.049, 11.875], [7.361, 10.078, 22.856], [5.618, 0.897, 20.862], [2.108, 2.343, 24.621], [5.612, 3.714, 23.146], [9.184, 6.09, 20.738], [0.358, 0.605, 18.843], [3.863, 6.298, 24.249], [2.175, 8.641, 20.97], [2.111, 3.713, 23.148], [5.561, 9.948, 19.423], [9.111, 8.964, 23.149], [7.032, 0.854, 18.794], [5.614, 5.152, 24.672], [9.113, 9.876, 19.32], [5.643, 4.66, 19.21], [7.36, 7.552, 22.664], [0.363, 6.299, 24.249], [0.358, 7.551, 22.664], [9.111, 7.594, 24.622], [5.588, 8.652, 21.009], [2.103, 9.894, 19.359], [5.613, 10.402, 24.671], [2.238, 4.638, 19.157], [4.775, 2.39, 15.916], [7.46, 3.485, 19.083], [9.149, 3.448, 20.991], [2.108, 7.592, 24.624], [3.947, 3.364, 19.066], [2.11, 8.963, 23.15], [7.363, 6.299, 24.248], [3.856, 7.551, 22.665], [2.205, 1.525, 16.682], [0.361, 1.05, 24.246], [0.361, 10.077, 22.858], [0.358, 2.073, 20.503], [5.721, 6.128, 20.713], [3.959, 5.89, 18.947], [4.017, 8.535, 13.782], [0.357, 2.301, 22.662], [5.893, 4.513, 17.199], [0.425, 5.882, 18.786], [9.174, 4.659, 19.272], [7.43, 7.242, 20.562], [9.111, 10.402, 24.672], [3.855, 2.301, 22.663], [7.314, 2.106, 20.55], [0.363, 4.828, 22.859], [2.112, 10.401, 24.673], [2.145, 6.12, 20.667], [5.609, 2.344, 24.618], [2.117, 3.42, 20.952], [3.927, 7.204, 20.538], [2.114, 5.151, 24.674], [3.862, 1.05, 24.247], [9.108, 2.344, 24.618], [3.862, 4.827, 22.859], [5.609, 7.594, 24.62], [9.112, 3.715, 23.146], [8.687, 9.877, 17.213], [7.362, 1.05, 24.245], [3.861, 10.077, 22.859], [9.042, 0.928, 20.611], [2.429, 4.747, 17.085], [5.611, 8.965, 23.148], [3.843, 2.025, 20.551], [7.357, 2.303, 22.662], [5.64, 3.432, 20.978], [0.412, 7.209, 20.541], [9.112, 5.152, 24.672], [9.047, 8.658, 21.027], [7.362, 4.83, 22.856], [3.86, 0.538, 19.047], [0.35, 0.275, 16.467], [2.769, 6.886, 15.269], [3.945, 8.545, 18.967], [7.346, 8.677, 19.107], [6.46, 10.155, 14.251], [2.046, 0.915, 20.75], [9.384, 4.467, 16.445], [4.746, 10.132, 13.765], [0.358, 3.401, 19.007], [8.883, 1.896, 16.79], [7.623, 7.695, 16.812], [9.689, 7.322, 16.705], [0.265, 8.664, 19.194], [1.971, 9.338, 17.354], [4.681, 4.835, 15.589], [3.869, 8.586, 16.529], [0.732, 5.911, 16.257], [7.557, 6.061, 18.782], [5.799, 9.674, 17.191], [1.014, 9.129, 13.144], [5.438, 7.011, 16.093], [6.817, 1.04, 16.557], [0.946, 9.602, 14.751]]}, "structure_after_r2SCAN": {"cell_angstrom": [10.5, 10.5, 30.0], "elements": "Si O O Si Si O O O O Si O O O Si O Si O Si O O O O Si O Si Si Si Si O O Si O O O Si Si Si Si O O O O Si O O O Si O O O O O O O O Si O O O O O O O O O Si O Si O Si O Si O O O Hf O O Hf O Hf Hf Hf O O Hf Hf O Hf O O O Hf O Hf O O O O O Hf Hf O O Hf O Hf O O O O O O Hf Hf O O Hf O O O O O Hf O Hf O O O Hf O Hf O O O Hf Hf O O Hf O O O O Th O O O O O O Al O O Th O O O Th Th Th O O Al O Th O", "tags": "01111010111010101101110001110011001101001000010100111111110111100010000121221121212121122221121111212221221111211112212212112222221221121211212111111111111111111111111", "positions_angstrom": [[6.169, 8.598, 8.708], [8.837, 9.725, 12.428], [9.693, 3.101, 10.002], [9.859, 9.941, 11.169], [9.476, 2.462, 15.621], [3.147, 6.063, 6.949], [3.476, 5.274, 10.716], [7.966, 6.501, 6.205], [5.562, 8.065, 10.119], [7.796, 9.045, 13.457], [1.411, 4.118, 14.227], [3.481, 0.656, 8.368], [8.336, 2.704, 14.509], [1.668, 5.991, 7.639], [6.536, 8.445, 12.499], [1.436, 3.488, 6.34], [2.1, 7.402, 12.747], [3.561, 1.239, 15.14], [7.749, 8.847, 8.899], [2.683, 1.759, 13.849], [5.273, 1.274, 10.324], [0.826, 10.061, 11.801], [9.06, 3.06, 6.685], [9.16, 4.525, 7.33], [2.323, 1.757, 8.556], [10.253, 3.656, 11.423], [7.698, 3.441, 13.182], [2.144, 4.82, 9.957], [2.502, 4.258, 5.326], [5.231, 5.897, 5.549], [8.75, 7.801, 9.621], [8.969, 4.094, 12.336], [0.892, 1.212, 9.078], [1.892, 6.64, 9.119], [6.425, 7.326, 11.283], [1.303, 2.604, 13.742], [6.396, 6.218, 6.693], [3.305, 6.917, 13.682], [6.425, 4.864, 7.63], [9.197, 1.808, 7.719], [0.28, 1.856, 14.817], [5.918, 7.503, 7.548], [6.14, 3.351, 7.053], [2.119, 2.193, 7.004], [5.834, 2.175, 8.122], [2.572, 3.206, 9.459], [3.899, 4.96, 5.976], [4.297, -0.244, 15.083], [10.445, 3.09, 5.745], [4.702, 3.563, 6.304], [5.814, 5.878, 11.583], [4.913, 0.647, 12.67], [0.828, 4.787, 10.91], [0.614, 2.549, 12.264], [6.6, 4.407, 13.838], [5.484, 1.865, 11.814], [7.016, 2.289, 12.224], [9.248, 0.597, 10.215], [7.493, 2.953, 6.17], [4.704, 3.311, 11.928], [7.938, 7.045, 10.807], [9.972, 8.587, 10.279], [3.954, 5.46, 13.276], [9.209, 6.753, 8.536], [0.376, 6.528, 6.718], [5.028, 0.92, 8.787], [8.393, 7.956, 14.421], [9.854, 1.72, 9.201], [5.696, 10.062, 8.287], [9.309, 6.097, 7.088], [1.32, 4.409, 7.699], [4.549, 4.909, 11.853], [8.008, 9.178, 22.696], [6.218, 0.032, 20.767], [2.754, 1.442, 24.462], [6.258, 2.814, 22.986], [9.782, 5.242, 20.5], [0.982, -0.16, 18.817], [4.51, 5.397, 24.089], [2.83, 7.762, 20.84], [2.758, 2.812, 22.989], [6.19, 9.177, 19.26], [9.757, 8.064, 22.989], [7.486, 0.201, 18.641], [6.261, 4.252, 24.512], [9.832, 9.014, 19.247], [6.317, 3.86, 19.087], [8.007, 6.652, 22.505], [1.01, 5.399, 24.089], [1.005, 6.651, 22.504], [9.758, 6.693, 24.462], [6.211, 7.792, 20.821], [2.722, 9.095, 19.258], [6.26, 9.502, 24.512], [2.889, 3.804, 18.958], [4.907, 2.145, 15.276], [8.087, 2.674, 18.929], [9.796, 2.594, 20.802], [2.755, 6.692, 24.464], [4.573, 2.53, 18.88], [2.757, 8.063, 22.99], [8.01, 5.398, 24.088], [4.503, 6.651, 22.506], [2.591, 1.208, 16.404], [1.008, 0.149, 24.087], [1.008, 9.176, 22.698], [0.99, 1.277, 20.366], [6.333, 5.277, 20.618], [4.66, 5.07, 18.745], [4.39, 8.13, 13.772], [1.004, 1.4, 22.502], [6.407, 3.3, 17.013], [1.024, 5.107, 18.59], [9.778, 3.831, 19.017], [8.022, 6.413, 20.375], [9.758, 9.502, 24.512], [4.501, 1.4, 22.503], [7.942, 1.264, 20.389], [1.01, 3.928, 22.699], [2.759, 9.501, 24.513], [2.792, 5.25, 20.446], [6.255, 1.443, 24.458], [2.762, 2.571, 20.78], [4.56, 6.39, 20.349], [2.761, 4.25, 24.514], [4.508, 0.149, 24.087], [9.755, 1.443, 24.458], [4.508, 3.927, 22.699], [6.256, 6.693, 24.46], [9.758, 2.814, 22.986], [9.584, 9.038, 17.244], [8.009, 0.15, 24.085], [4.507, 9.176, 22.699], [9.629, 0.08, 20.486], [3.056, 4.133, 16.893], [6.257, 8.064, 22.988], [4.475, 1.194, 20.398], [8.004, 1.403, 22.502], [6.263, 2.591, 20.798], [1.04, 6.336, 20.392], [9.759, 4.252, 24.512], [9.714, 7.744, 20.879], [8.009, 3.929, 22.696], [4.489, -0.206, 18.828], [0.79, -0.153, 16.427], [3.001, 6.58, 15.259], [4.495, 7.791, 18.796], [7.975, 7.945, 18.971], [6.865, 10.088, 14.313], [2.71, 0.068, 20.65], [9.899, 3.627, 16.656], [5.233, 9.737, 13.592], [1.022, 2.602, 18.841], [8.964, 1.152, 16.421], [8.109, 7.308, 16.589], [10.018, 6.486, 16.161], [0.983, 7.818, 19.074], [2.488, 8.894, 17.207], [5.09, 4.443, 15.601], [4.373, 8.204, 16.39], [1.199, 5.229, 16.189], [8.031, 5.243, 18.615], [6.354, 9.145, 17.01], [1.391, 8.955, 12.959], [5.908, 6.467, 16.158], [6.723, 0.988, 16.614], [1.292, 9.394, 14.568]]}, "run_times": ["melt and quench of 2 cells with the learned potential PET-MAD, 64 runs (167 atoms): 3,600 to 5,682 s each on 4 vCPUs (AMD EPYC).", "r²SCAN relaxation, 127 runs (167 atoms): 162 to 1,112 s each on 16 vCPUs (AMD EPYC, Intel Xeon).", "HSE06 single point, 4 runs (167 atoms): 688 to 862 s each on 16 vCPUs (AMD EPYC, Intel Xeon)."]}